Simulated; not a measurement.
{"formula": "NbNi3", "space_group": "Pmmn", "property": "an error bar on a formation energy", "method": {"name": "BEEF-vdW's ensemble, starting from the crystal as relaxed in r²SCAN", "program": "VASP 6.6.1", "settings": {"compare": "elements"}, "run_in": "BEEF-vdW", "as_run": ["Energies in BEEF-vdW, by VASP. Each spread is one standard deviation over its ensemble of functionals, with the structures and densities held.", "The crystal was relaxed again in BEEF-vdW, without spin, as its ground state had no moments, and its volume grew by 4.5%."], "by_quantity": ["formation energy: BEEF-vdW, with its ensemble's spread"], "in_general": "The crystal, its elements and competing phases are relaxed in BEEF-vdW, a trained functional with an ensemble of variants (Wellendorff et al., 2012). Of our 124 nonmagnetic compounds, 65% had a measured enthalpy within one spread. BEEF-vdW's formation enthalpies were 0.18 eV per atom too shallow for insulators, 0.12 for carbides, nitrides and borides, and about right for intermetallics. The spread misses errors that all variants share, as in NiO. VASP gives the energies, their parts, forces and stresses, and ASE makes the ensemble's members from the parts. Our own scripts step the structures to their minima, take differences between phases, and work out the members' spread and shares."}, "notes": ["Energies in BEEF-vdW, by VASP. Each spread is one standard deviation over its ensemble of functionals, with the structures and densities held.", "It wasn't set against any competing phase."], "values": {"formation_energy_in_BEEF-vdW_in_eV_per_atom": -0.295, "spread_of_the_formation_energy_over_BEEF-vdW's_ensemble_in_eV_per_atom": 0.031}, "structure": {"origin_choice": 2, "cell": {"a": 4.216, "b": 5.062, "c": 4.512}, "sites": [["Nb", "2a", 0.25, 0.25, 0.1505], ["Ni", "2b", 0.25, 0.75, 0.1833], ["Ni", "4e", 0.25, 0.001, 0.6583]], "relaxed_in": "r²SCAN", "starting_structure": "a measured one from the Crystallography Open Database"}, "notes_on_the_results": {"notes": ["The crystal was relaxed again in BEEF-vdW, without spin, as its ground state had no moments, and its volume grew by 4.5%.", "Formation energy: −0.295 eV per atom, with a spread of 0.031, from bcc Nb (space group Im-3m) and ferromagnetic fcc Ni (space group Fm-3m)."], "on_the_method": {"uncertainty_of_the_calculation": {"formation energy": "0.03 eV per atom"}}}, "run_times": {"this_calculation": ["VASP, BEEF-vdW single point, 2 runs (8 atoms): 22 s (48 k-points, light settings) and 5.3 min (490 k-points) on 16 vCPUs (AMD EPYC).", "The learned potential PET-OMat, finite-difference Hessian to precondition DFT's relaxation, 2 runs (8 atoms): 8 s each on 4 vCPUs (Intel Xeon).", "VASP, BEEF-vdW relaxation, 2 runs (8 atoms): 8.3 min (200 k-points, 6 steps) and 16 min (490 k-points, 3 steps) on 16 vCPUs (AMD EPYC).", "VASP, BEEF-vdW single point with its error ensemble, 3 runs: from 22 s (1 atom, 19×19×19 k-mesh) to 5.8 min (8 atoms, 490 k-points) on 16 vCPUs (AMD EPYC), summing to 6.8 min.", "Together these used 9.7 vCPU-hours."]}}